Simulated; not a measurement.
{"material": "amorphous Ga₂O₃ on GaN", "family": "amorphous insulators on GaN and silicon carbide", "design": {"channel": "GaN", "host": "Ga", "guest": null, "share": 0.1, "nitrogen": 0}, "what": "band alignment of amorphous Ga₂O₃ on GaN(0001)", "method": "The line-up is the mean of 10 stacks in r²SCAN, and the insulator's edges are the median of 6 vibrating cells in dielectric-dependent PBE0. All were quenched with the learned potential PET-MAD. The channel's edges are HSE06's, with spin–orbit coupling. The code is our DFT code, but for the channel's lattice and spin–orbit shift and the permittivity, which are VASP's. The interfaces are abrupt, with no interlayer. A stack has a gap if r²SCAN gives it over 0.3 eV at its one k-point. The others are averaged in, and the barriers are unsound if they are the majority. The optical permittivity is from r²SCAN in VASP.", "check_against_measurements": {"summary": "Barriers for holes were compared with 18 photoemission values from three groups, mostly of simple oxides on GaN. A change of insulator within one group's values was 0.63 eV off, against 1.03 eV for predicting no change, but among the metal oxides alone it was hardly better than predicting no change. Barriers for electrons failed the same check (1.6 eV off, no better than no change), and oxynitrides, the interface's own dipole and the other properties are unchecked.", "properties": {"barrier for holes": {"bar": "missed, with an error in a change of 0.63 eV, where 0.5 was allowed and predicting no change gives 1.03", "least_change_taken_as_resolved": "0.65 eV"}}, "failed": {"barrier for electrons": "an error in a change of 1.63 eV, against a bar of 0.50 and 1.60 for predicting no change"}}, "caveats": ["The hybrid's gaps of these glasses can miss those of real films by about 2 eV either way. Silica's is 9.9 eV against a measured 8.9 (Afanas'ev and Stesmans, 2000), and MgO's barriers on GaN are 2.3 eV for holes and 0.1 for electrons, against a measured 1.2 and 2.8 (Supardan and colleagues, 2019)."], "caution": "Some of these results are doubtful; see the notes after them.", "against_photoemission": "In this design's mean, the insulator's conduction edge over the channel's valence edge is 0.14 eV below one group's measured value, and the barrier for holes is 0.17 eV below one group's measured value.", "percent_of_stacks_with_a_gap": 100.0, "channel_gap_ev": 3.154, "values": {"electron_barrier_ev": 0.447, "hole_barrier_ev": 1.084, "insulator_gap_ev": 4.686, "density_g_cm3": 4.987, "optical_permittivity": 3.396}, "standard_errors_of_sampling": {"electron_barrier_ev": 0.107, "hole_barrier_ev": 0.09, "insulator_gap_ev": 0.081, "density_g_cm3": 0.094, "optical_permittivity": 0.054}, "definitions": "The barrier for holes is the channel's valence edge less the insulator's, and that for electrons is the insulator's conduction edge less the channel's. By our own rule, the glass's valence edge passes over one filled level for every 20 anions, which in oxides usually puts it 0.2 to 0.7 eV under the highest, and with nitrogen can put it further. Its conduction edge passes over up to as many empty levels that are spread over fewer than ten atoms.", "notes_on_the_results": {"known_limit": "Against 12 measured cases on GaN and SiC, ten of this method's conduction edges were within about 0.8 eV, as often high as low. MgO's was about 3 eV too low, and that of an oxide of Al and Ti 1.5 eV too high. So a change in the barrier for electrons between insulators was no better than predicting none. "}, "run_times": ["r²SCAN and HSE06 on the channel's crystal in our DFT code (4 atoms): 11 s on 16 vCPUs (Intel Xeon).", "melt, quench and vibrations of the glass with PET-MAD, 6 runs (125 atoms): 2,142 to 2,286 s each on 4 vCPUs (AMD EPYC).", "r²SCAN relaxation of the glass in our DFT code, 6 runs (125 atoms): 135 to 645 s each on 16 vCPUs (AMD EPYC, Intel Xeon).", "levels of the glass in our DFT code, once with HSE06 and twice with dielectric-dependent PBE0, 6 runs (125 atoms): 434 to 827 s each on 16 vCPUs (AMD EPYC).", "melt and quench of the insulator on the channel with PET-MAD, 10 runs (307 atoms): 1,399 to 2,267 s each on 16 vCPUs (AMD EPYC).", "r²SCAN relaxation of the stack in our DFT code, 10 runs (397 atoms): 241 to 685 s each on 16 vCPUs (AMD EPYC, Intel Xeon)."]}